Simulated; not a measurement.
{"formula": "Cs2Ho2NpSe6", "space_group": "C2/m", "property": "magnetic ground state among collinear orders", "method": {"name": "r²SCAN+rVV10", "program": "our DFT code", "known_error": "On compounds of Ce, Yb and the actinides in our tests, it told rightly whether a magnet has a net moment or is an antiferromagnet in 29 of 41, and gave moments to 30 of 43 that have no magnetic order."}, "notes": ["The moments are spins alone, and a site's is that within a sphere whose radius is about 0.4 of its atom's shortest bond.", "A label such as Se1 counts that element's sites, in the structure's order.", "The values with spin–orbit coupling rest on a further run, with no atom moved and the spins started along c. All the others leave it out. That run, and the one without it on the same k-points, are VASP's in r²SCAN, since our DFT code can't add it with our PAW files that hold 4f electrons in the core. VASP's hold them there too. A small change in an actinide's spin doesn't show that the coupling matters little.", "Ho is calculated as trivalent, with its 4f electrons held in the core, so their moment and levels are left out. Its PAW file is pslibrary's, regenerated with an added f projector that was set by agreement with VASP.", "A partly filled 5f shell has several states in r²SCAN, and a calculation can end in one that is up to 0.1 eV per atom above the lowest, with another gap and another ranking of the magnetic orders.", "The moments on neptunium are the spins alone, without the orbital moment, which opposes the spin and is usually as large or larger. The real moments on neptunium, and their order, may be quite different, or they may vanish.", "r²SCAN puts the filled 5f levels of neptunium too high and the empty ones too low, so the real gap may be much wider than r²SCAN's.", "With spin–orbit coupling a gap in r²SCAN+rVV10 is usually too narrow, so it needn't be nearer the real one than the gap without.", "The ground state's values with spin–orbit coupling are our DFT code's without it, plus the changes that VASP finds in r²SCAN, since our DFT code can't add it with our PAW files that hold 4f electrons in the core.", "The nearest spins form triangles, whose three spins can't all be opposed. So a non-collinear order, which this search leaves out, may be lower."], "caution": "Some of these results are doubtful; see the notes after them.", "values": {"magnetic_order_without_4f_moments": "antiferromagnetic", "kind_of_order_is_decided_in_this_method": true, "net_moment_without_4f_moments_μB_per_formula_unit": 0.0, "site_moments_without_4f_moments_μB": {"Np": [3.05, -3.05], "Se1": [0.03, -0.03], "Se2": [0.03, -0.03]}, "with_spin_orbit": {"sizes_of_spin_moments_without_4f_moments_μB": {"Np": 2.91}}, "without_it_on_the_same_k_points": {"sizes_of_spin_moments_without_4f_moments_μB": {"Np": 3.05}}, "list_of_orders": [{"order": "the ground state's order (spins opposed in 2/3 of the Np–Np pairs at 7.15 Å and all at 8.82 Å)", "energy_meV_per_magnetic_atom": -1.4}, {"order": "spins opposed in 2/3 of the Np–Np pairs at 7.15 Å and none at 8.82 Å", "energy_meV_per_magnetic_atom": -1.2}, {"order": "spins opposed in none of the Np–Np pairs at 7.15 Å and all at 8.82 Å", "energy_meV_per_magnetic_atom": -0.1}, {"order": "parallel spins", "energy_meV_per_magnetic_atom": 0}]}, "structure": {"cell": {"a": 7.148, "b": 12.393, "c": 8.815, "beta": 105.95}, "sites": [["Cs", "4g", 0, 0.1682, 0], ["Ho", "4h", 0, 0.3332, 0.5], ["Np", "2c", 0, 0, 0.5], ["Se", "4i", 0.2698, 0, 0.3168], ["Se", "8j", 0.228, 0.1653, 0.6834]], "relaxed_in": "r²SCAN+rVV10", "starting_structure": "a calculated one from the Alexandria database"}, "ground_state": {"method": "r²SCAN+rVV10", "program": "our DFT code", "energy_above_hull_meV_per_atom": 0}, "notes_on_the_results": {"notes": ["By their coarse meshes of k-points, the list's energies can be several meV off.", "Spins are opposed in 2/3 of the Np–Np pairs at 7.15 Å and in all at 8.82 Å. With its spins parallel, the net moment is 3.00 μB per formula unit, which counts the spin outside the spheres too. The spins lie 7.1 Å or more apart and hardly couple, so they would be paramagnetic at all but the lowest temperatures.", "This is the lowest state found from six collinear starts. The list's distances and energies, per Np, are from rougher runs with fewer k-points, on the structure relaxed from parallel spins. With the full k-points, and relaxed only where that promised a gain, this state lies 1.0 meV per Np below parallel spins. Relaxing this order promised next to no gain, so its structure is the one to which the parallel start relaxed.", "The ground state's band edges weren't searched for again with spin–orbit coupling, so its gap with that may be too wide."]}}